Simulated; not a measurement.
{"formula": "Ag2VI3O11", "space_group": "Pbca", "property": "relaxed structure and ground state", "method": {"name": "revPBE", "program": "dft", "in_general": "The crystal is relaxed with density functional theory in a plane-wave PAW code, using revPBE, a GGA functional, with spin. DFT starts from a learned potential's guess (PET-MAD or PET-OMat) where that lies near the starting structure, and from the starting structure too where the guess goes far. A few collinear magnetic orders are tried wherever a moment survives, and the relaxation keeps the starting symmetry unless such an order lowers it. All this is at 0 K, for perfectly ordered crystals, without zero-point energy, spin–orbit coupling, a Hubbard U or long-range dispersion forces."}, "caution": "Some of these results are doubtful; see the notes after them.", "structure": {"cell": {"a": 7.363, "b": 37.412, "c": 8.759}, "sites": [["Ag", "8c", 0.0519, 0.0841, 0.2033], ["Ag", "8c", 0.0607, 0.2395, 0.7874], ["V", "8c", 0.0685, 0.5826, 0.7787], ["I", "8c", 0.168, 0.6875, 0.0405], ["I", "8c", 0.1871, 0.6452, 0.5244], ["I", "8c", 0.2422, 0.0131, 0.0067], ["O", "8c", -0.0027, 0.1156, 0.8819], ["O", "8c", 0.0352, 0.6809, 0.4708], ["O", "8c", 0.0661, 0.535, 0.8992], ["O", "8c", 0.0372, 0.035, 0.9349], ["O", "8c", 0.0818, 0.1867, 0.4327], ["O", "8c", 0.0892, 0.6095, 0.9218], ["O", "8c", 0.1832, 0.6988, 0.8356], ["O", "8c", 0.1984, 0.6192, 0.3444], ["O", "8c", 0.2422, 0.5362, 0.1918], ["O", "8c", 0.2061, 0.7317, 0.1267], ["O", "8c", 0.2158, 0.0757, 0.7131]], "relaxed_in": "revPBE", "starting_structure": "a measured one from the Crystallography Open Database", "before_relaxation": {"space_group": "Pbca", "cell": {"a": 7.172, "b": 35.245, "c": 7.776}, "sites": [["Ag", "8c", 0.0529, 0.0834, 0.2249], ["Ag", "8c", 0.0536, 0.2385, 0.7829], ["V", "8c", 0.0485, 0.5805, 0.7778], ["I", "8c", 0.1777, 0.6847, 0.0531], ["I", "8c", 0.1871, 0.6484, 0.5332], ["I", "8c", 0.2482, 0.0076, 0.0165], ["O", "8c", 0.0179, 0.1196, 0.8801], ["O", "8c", 0.0458, 0.6867, 0.4612], ["O", "8c", 0.0545, 0.5301, 0.9022], ["O", "8c", 0.0561, 0.0369, 0.9447], ["O", "8c", 0.0747, 0.1869, 0.4173], ["O", "8c", 0.0835, 0.6055, 0.947], ["O", "8c", 0.1813, 0.6896, 0.8229], ["O", "8c", 0.202, 0.6213, 0.3351], ["O", "8c", 0.2211, 0.5312, 0.2225], ["O", "8c", 0.2207, 0.7336, 0.1053], ["O", "8c", 0.2348, 0.0738, 0.6925]]}}, "values": {"volume_Å3_per_atom": 17.74, "density_g_per_cm3": 4.53, "formation_energy_eV_per_atom": -0.532, "band_gap_eV": 1.29, "least_direct_gap_eV": 1.31, "magnetic_order": "none"}, "measured": ["The calculation began from the structure of COD 7024504 (Sun et al., Dalton transactions (Cambridge, England : 2003), 2010, doi:10.1039/b917907k)."], "notes_on_the_results": {"notes": ["Relaxed Ag₂VO₂(IO₃)₃: space group Pbca, 136 atoms in the primitive cell, 17.74 Å³ per atom, 4.53 g/cm³", "Neighbours: Ag1 has 5 O (3 at 2.30 to 2.57 and 2 at 2.96 to 2.99 Å) [1 more O at 3.08 Å]. Ag2 has 4 O at 2.36 to 2.59 Å [AgO₄, with angles of 80 to 150°; 2 more O at 3.04 to 3.13 Å]. V has 5 O (2 at 1.61 to 1.71 and 3 at 1.93 to 2.11 Å, the nearest two 106° apart) [VO₅ square pyramid; 1 more O at 2.70 Å]. I1 and I3 have 3 O at 1.83 to 1.88 Å [IO₃ trigonal pyramid]. I2 has 4 O (3 at 1.80 to 1.94 and 1 at 2.44 Å) [IO₃ trigonal pyramid]. O1 and O3 have 1 V at 1.93 to 2.07 Å and 1 I at 1.88 to 1.94 Å (V–O–I 120 to 128°). O2 has 1 I at 1.80 Å. O4 has 1 I at 1.83 Å and 1 Ag at 2.99 Å (I–O–Ag 89°). O5 has 2 I at 1.85 and 2.44 Å (131° apart). O6 has 1 V at 1.61 Å. O7, O8 and O10 have 1 I at 1.84 to 1.85 Å and 2 Ag at 2.30 to 2.59 Å. O9 has 1 I at 1.84 Å and 2 Ag at 2.35 and 2.96 Å. O11 has 2 V at 1.71 and 2.11 Å (153° apart). The shortest V–V distance is 3.72 Å and Ag–Ag 3.74 Å.", "The strongest bonds, judged by their lengths, form layers, and the shortest contact between those is I–O at 2.78 Å.", "DFT ends in this structure both from the starting structure and from a learned potential's guess.", "Formation energy: −0.532 eV per atom, from fcc Ag (space group Fm-3m), bcc V (space group Im-3m), solid I₂ (space group Cmce) and O₂ molecules.", "Magnetism: no moments. No lower state came from starting with parallel or opposed spins.", "Band gap (revPBE): 1.29 eV, indirect, from Γ to a point near k = (0.25, 0, 0). At their nearest, the two edges' k-points lie 0.21 Å⁻¹ apart. The least direct gap is 1.31 eV, at Γ. Here k is in the reciprocal axes of the conventional cell."], "on_the_method": {"caveats": ["Its layers, chains or molecules are all but unbound in this functional, so its volume probably depends on where the relaxation stopped."]}}, "run_times": {"this_calculation": ["The learned potential PET-OMat, first guess at the structure, which DFT may not use (136 atoms): 37 s on 4 vCPUs (AMD EPYC).", "revPBE single point, 4 runs (136 atoms): from 25 s (9 k-points, light settings) to 3.2 min (12 k-points, spin-polarised) on 16 vCPUs, summing to 7.2 min.", "revPBE relaxation, 5 runs (136 atoms): from 59 s (12 k-points, 2 steps) to 11 min (18 k-points, 18 steps) on 16 vCPUs, summing to 21 min.", "revPBE single point with band energies, 2 runs (136 atoms, 9 k-points): 1.7 min (bands at 15 k-points) and 3.0 min (bands at 26 k-points) on 16 vCPUs (Intel Xeon).", "Together these used 8.7 vCPU-hours."]}}